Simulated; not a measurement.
{"formula": "Cu2ZrTe3", "space_group": "C2/m", "property": "point defect", "of": {"defect": "Zr vacancy"}, "method": {"name": "r²SCAN+rVV10 supercell at one k-point, searched from several starting structures in PBEsol, corrected for its size, and set against HSE06's band edges", "program": "VASP 6.6.1, with our DFT code for the band edges and the permittivity, and pydefect 0.10.1 for the correction", "known_error": "This sort of defect wasn't checked systematically, but donors' levels deeper than 0.1 eV were 0.4 eV from measured ones on average, and anion vacancies' 0.6 eV; formation energies were 0.5 eV off for Schottky and Frenkel pairs, nearly all in halides, and a like calculation of neutral oxygen vacancies was 0.8 eV off; those tests had no host whose gap r²SCAN closes."}, "notes": ["Charges from +2 to −4 were calculated, in a supercell of 48 atoms whose images lie 10.9 Å apart. There, at one mean-value k-point, away from Γ, VASP relaxed 48 defect structures with PBEsol, and then, with r²SCAN+rVV10, the best at each charge that the defect held. A relaxation stops, often at its first step in the second functional, once it is predicted to gain under 4 meV more in the first or 8 meV in the second, and that gain is counted. One that runs out of steps may have up to 50 meV left. The size correction (after Kumagai and Oba) uses a static permittivity of 11 to 21 by axis, from our DFT code's perturbation theory with r²SCAN. That functional gives this crystal next to no gap, so the permittivity is a rough one, from a coarse k-mesh that avoids the points of high symmetry, and with the response to a field in HSE06.", "At a charge of −2 or above, the vacancy's holes can bond the anions around it in many ways. So further starting structures brought those anions together, or moved one towards the empty site. The most promising new structures, if any, were also relaxed in r²SCAN+rVV10, and count where it finds them clearly lower. A still lower one isn't ruled out.", "The remaining notes are on the crystal's structure and ground state.", "r²SCAN+rVV10 puts Cu's and Ag's filled d levels too high, so such a compound's gap is typically 0.6 to 1.1 eV too narrow, and can close."], "caution": "Some of these results are doubtful; see the notes after them.", "values": {"host_band_gap_eV": 0.3, "stable_charges": [0, -1, -2], "transition_levels": [{"charges": "0/-1", "above_valence_band_eV": 0.04, "below_conduction_band_eV": 0.26}, {"charges": "-1/-2", "above_valence_band_eV": 0.08, "below_conduction_band_eV": 0.22, "kind": "shallow acceptor"}], "formation_energy_with_fermi_level_at_valence_band_top_eV": {"0": 1.43, "-1": 1.47, "-2": 1.55, "-3": 2.06, "-4": 3.07}, "formation_energy_with_fermi_level_in_mid_gap_eV": 1.25, "growth_for_these_energies": {"favours_the_defect": "most", "chemical_potentials_from_elements_at_0_K_eV": {"Zr": -3.25}, "in_equilibrium_with": ["solid Cu₅Te₄ from our own calculations", "solid ZrTe₅ from the Materials Project"]}, "opposite_growth": {"chemical_potentials_from_elements_at_0_K_eV": {"Zr": -2.37}, "in_equilibrium_with": ["elemental Cu", "solid ZrTe₂ from the Materials Project"], "adds_to_formation_energy_eV": 0.88}}, "structure": {"cell": {"a": 20.375, "b": 4.062, "c": 7.289, "beta": 98.83}, "sites": [["Cu", "4i", 0.0487, 0, 0.1482], ["Cu", "4i", 0.2857, 0, 0.576], ["Zr", "4i", 0.3539, 0, 0.9493], ["Te", "4i", 0.079, 0, 0.8171], ["Te", "4i", 0.2499, 0, 0.2204], ["Te", "4i", 0.4154, 0, 0.6372]], "relaxed_in": "r²SCAN+rVV10", "starting_structure": "a calculated one from the Materials Project"}, "ground_state": {"method": "r²SCAN+rVV10", "program": "our DFT code", "energy_above_hull_meV_per_atom": 0, "magnetic_order": "none"}, "notes_on_the_results": {"notes": ["Aligned by the mean electrostatic potential, HSE06's valence-band top lies 0.29 eV below r²SCAN+rVV10's, and its conduction-band bottom 0.02 eV above r²SCAN+rVV10's, whose bands overlap by 0.01 eV with the supercell's settings. Since its bands meet or nearly do, r²SCAN+rVV10's edges needn't be the same states as HSE06's, so whatever rests on them is rough. Spin–orbit coupling is left out, and may narrow that gap by up to a few tenths of an eV. Unless it is said below, a deep level stays put while those edges move, so its depth changes by that edge's shift.", "The level (−1/−2) is shallow: no deeper state of its hole was found by a search that began in PBEsol, and a hydrogen-like model with a calculated band mass of 0.3 free-electron masses binds it by roughly 0.078 eV.", "At a charge of −2, its 6 nearest Te (at first 2.76 to 3.11 Å away) move by up to 0.1 Å outwards and 0.6 Å inwards, and its 3 nearest Cu (at first 2.86 to 3.00 Å away) move by up to 0.5 Å outwards and 0.2 Å inwards, and two Te have formed a bond of 3.11 Å. At a charge of 0, one Te atom nearby moves 1.8 Å towards the site, and then has 3 Cu at 2.68 to 2.90 Å and 2 Te at 2.94 to 2.97 Å.", "With the Fermi level at the valence-band top, the formation energy is 4.15 eV at a charge of +2 and 3.47 eV at +1. By these runs those charges are never stable, and in a larger cell the defect may not keep them.", "The size correction reaches 2.9 eV, so the energy at a charge of −3 and −4 is less sure. With so narrow a gap in r²SCAN the bands are far from parabolic, so the band mass is rough, and so is a shallow level's depth. Only the nearest neighbours are listed, so longer bonds may be left out."]}, "run_times": {"this_property": ["Our DFT code, r²SCAN single point (12 atoms, 36 k-points): 10 s on 4 vCPUs (AMD EPYC).", "Our DFT code, r²SCAN single point (12 atoms, 360 k-points): 16 s on 16 vCPUs (AMD EPYC).", "Our DFT code, r²SCAN single point with band energies, 3 runs (12 atoms, 160 k-points): from 10 s (bands at 21 k-points) to 22 s (bands at 233 k-points) on 16 vCPUs (AMD EPYC), summing to 43 s.", "Our DFT code, r²SCAN single point with band energies (12 atoms, 80 k-points, bands at 4 k-points): 20 s on 4 vCPUs (AMD EPYC).", "Our DFT code, HSE06 single point with band energies, 4 runs (12 atoms, 64 k-points): from 6.2 min (bands at 3 k-points) to 8.2 min (bands at 11 k-points) on 16 vCPUs (AMD EPYC), summing to 30 min.", "Our DFT code, HSE06 single point (12 atoms, 64 k-points): 3.6 min on 16 vCPUs (AMD EPYC).", "Our DFT code, r²SCAN DFPT permittivity and Born charges with their ground state, stopped by an error (12 atoms, 36 k-points): 4.5 min on 16 vCPUs (AMD EPYC).", "Our DFT code, HSE06 DFPT permittivity and Born charges with their ground state (12 atoms, 36 k-points): 46 min on 32 vCPUs (AMD EPYC).", "Our DFT code, r²SCAN DFPT Γ-point phonons with their ground state (12 atoms, 36 k-points): 19 min on 16 vCPUs (AMD EPYC).", "pydefect, finite-size charge corrections, 45 runs: 2 to 3 s each on 4 vCPUs (AMD EPYC), summing to 98 s.", "Its runs, timed or not, include those on the perfect crystal, and any on an element, but not those behind its hull of competing phases."]}}